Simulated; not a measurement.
{"formula": "ZnBeSe2", "space_group": "R3m", "property": "electric field gradients and quadrupole couplings", "method": {"name": "r²SCAN", "program": "dft", "known_error": "In our tests on 74 crystals, 83 quadrupole couplings of various elements lay typically 10% from the measured ones, and within 25% four times in five, though small ones can be far off."}, "notes": ["The gradients are for atoms at rest. Vzz is the tensor's principal value of largest size. A coupling is the size of eQVzz/h, for the isotope's tabulated quadrupole moment Q (Stone, IAEA, INDC(NDS)-0833, 2021). A site's number counts its element's sites in the structure's order.", "The remaining notes are on the crystal's structure and ground state.", "The gap in r²SCAN is typically 20 to 30% too narrow, by our tests."], "values": {"sites": {"Zn": {"Vzz_1e21_V_per_m2": -0.23, "asymmetry": 0.0, "Vzz_axis": "along c (towards a neighbouring Se)", "isotope": "67Zn", "quadrupole_coupling_size_MHz": 0.667, "highest_NQR_line_MHz": 0.2}, "Be": {"Vzz_1e21_V_per_m2": -0.066, "asymmetry": 0.0, "isotope": "9Be", "quadrupole_coupling_size_MHz": 0.084, "highest_NQR_line_MHz": 0.042}, "Se1": {"Vzz_1e21_V_per_m2": -0.199, "asymmetry": 0.0}, "Se2": {"Vzz_1e21_V_per_m2": 2.57, "asymmetry": 0.0}}}, "structure": {"cell": {"a": 3.831, "c": 18.848}, "sites": [["Zn", "3a", 0, 0, 0], ["Be", "3a", 0, 0, 0.4991], ["Se", "3a", 0, 0, 0.1293], ["Se", "3a", 0, 0, 0.6169]], "relaxed_in": "r²SCAN", "starting_structure": "a calculated one from the Alexandria database"}, "ground_state": {"method": "r²SCAN", "program": "dft", "energy_above_hull_meV_per_atom": 42, "magnetic_order": "none"}, "run_times": {"this_property": ["r²SCAN single point with electric field gradients (4 atoms, 500 k-points): 7 s on 4 vCPUs (AMD EPYC)."]}}